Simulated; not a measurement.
{"formula": "Sr3Fe2RhO9", "space_group": "P4/mmm", "property": "optical response and colour of a metal", "method": {"name": "r²SCAN+U (U = 2.5 eV on Fe)", "program": "dft", "known_error": "In our tests on 21 metals, its reflectance near 633 nm missed the measured one by 4 percentage points in the median, but by 19 to 28 in copper, TiN and AuAl₂, and in an earlier test by 38 in VN."}, "notes": ["The spectrum is that of independent particles, without local fields or spin–orbit coupling. The free electrons' damping isn't calculated, but taken as 0.1 eV. The transitions between bands are smeared by 0.1 eV, and their lifetimes, which would smooth peaks and dips, are left out.", "A reflectance is a flat surface's at normal incidence, and the colour is that of its mirror reflection in daylight. They and ε are means over polarisations. The film is free-standing and has that mean ε, and the sunlight is AM1.5G. The sphere is far smaller than the wavelength, and a value for a range is a mean over photon energy. The dip is the lowest clear local minimum from 390 to 750 nm, and its place is only rough.", "These are the figures of the magnetic order that is given, and can change much with that order. The plasma energy and colour can be far off if the moments are false.", "The lowest plasmon is taken as the first energy at which ε₁ rises through zero with an ε₂ under 2, or under 5 if that zero is sharp.", "The remaining notes are on the crystal's structure and ground state.", "r²SCAN+U can choose the wrong magnetic order, or give one to a crystal that really has none."], "caution": "The crystal's structure or ground state is in some doubt; see the notes after the results.", "values": {"unscreened_plasma_energy_of_free_electrons_eV": 3.19, "least_unscreened_plasma_energy_over_polarisations_eV": 1.66, "polarisation_of_plasmon_and_onset": "across c", "lowest_plasmon_eV": null, "interband_onset_eV": null, "reflectance_percent": {"450 nm": 23, "550 nm": 26, "633 nm": 36, "650 nm": 35}, "permittivity_at_633_nm": {"ε1": 0.93, "ε2": 8.4}, "dip_in_reflectance": {"wavelength_nm": 470, "reflectance_percent": 22}, "interband_ε2": {"0.5 eV": 8.6, "0.75 eV": 6.6, "1 eV": 7.9, "1.25 eV": 8.4, "1.5 eV": 5.5, "2 eV": 7.5, "3 eV": 7.1, "5 eV": 2.3}, "colour_CIELAB": {"L*": 60, "a*": 9, "b*": 7, "C*": 11}, "sunlight_absorbed_by_an_opaque_piece_percent": 63, "daylight_through_a_10_nm_film_percent": 58, "width_of_hyperbolic_range_eV": 0.11, "absorption_of_a_small_sphere_in_water_um2_per_um3": {"400 to 700 nm": 21, "700 to 1350 nm": 15}, "mean_interband_ε2_from_800_to_2500_nm": 7.2}, "structure": {"cell": {"a": 3.871, "c": 11.756}, "sites": [["Sr", "1a", 0, 0, 0], ["Sr", "2g", 0, 0, 0.3231], ["Fe", "2h", 0.5, 0.5, 0.1638], ["Rh", "1d", 0.5, 0.5, 0.5], ["O", "1c", 0.5, 0.5, 0], ["O", "2e", 0, 0.5, 0.5], ["O", "2h", 0.5, 0.5, 0.3311], ["O", "4i", 0, 0.5, 0.165]], "relaxed_in": "r²SCAN+U (U = 2.5 eV on Fe)", "starting_structure": "a calculated one, made by putting other elements into a structure from the Materials Project or the Crystallography Open Database and relaxing it with the learned potential PET-OMat"}, "ground_state": {"method": "r²SCAN+U", "program": "dft", "energy_above_hull_meV_per_atom": 26, "magnetic_order": "ferromagnetic"}, "notes_on_the_results": {"notes": ["The free electrons' plasma energy is 3.19 eV (3.7 across c and 1.7 along c). The plasmon is given for light polarised across c, where the crystal conducts best. That polarisation's ε₁ first rises through zero at 1.48 eV, but with an ε₂ of 4.5 that is too damped to count as a plasmon. With such a loss a zero counts only if its width is under a fifth of its energy, and this one's width is 0.94 eV. That polarisation has no plasmon up to 24 eV.", "Up to 8 eV, the mean ε₂ of the transitions between bands has local peaks of 11 at 1.1 eV, 8.8 at 1.9 eV, 7.1 at 3.1 eV and 3.1 at 5.9 eV. For light polarised across c, the ε₂ of the transitions between bands is already over 1 at 0.3 eV, the lowest energy that is looked at, so no onset is given.", "At 633 nm, by axis, ε is 2.2 + 6.6i across c and −1.5 + 12i along c. Depending on the polarisation, it reflects 30% across c and 48% along c, a contrast of 18 points.", "Between 0.5 and 5 eV, a small sphere of it in water absorbs with its most prominent peak at 3.67 eV, where its cross-section for each volume is 60 μm² per μm³ and ε is −0.54 + 3.4i for the polarisation that absorbs most. The sphere's plasmon needs ε₁ near −3.5 and a small ε₂.", "From 0.87 eV to 0.98 eV the crystal is hyperbolic: ε₁ is negative for one polarisation and positive for another, and in both larger in size than ε₂. The loss matters least at 0.92 eV, where ε is −7.7 + 5.1i across c and 13 + 10i along c. Its lower end is set by the positive ε₁, and just beyond it ε is 9.4 + 9.8i along c. Its upper end is set by the negative ε₁, and just beyond it ε is −5.5 + 5.6i across c.", "The remaining notes are on the crystal's structure and ground state.", "Another structure of this formula, one from Alexandria in space group P-3m1, lies 13 meV per atom below the crystal.", "The Fe and Rh ions lie on a symmetry axis and, by a rough count from the net moment, may have their d level partly filled, and no run started from a Jahn–Teller distortion that alternates from ion to ion. So r²SCAN+U could have missed a gap that needs such a distortion, or an order of the orbitals or charges.", "The crystal comes out as a metal with its U, which suits insulators: a U favours moments, and an order of charges or orbitals that would open a gap can be missed.", "The ground state leaves out spin–orbit coupling, which is strong on Rh, and can change or remove the moments, and with them the order and any gap."]}, "run_times": {"this_property": ["r²SCAN+U single point with independent-particle optics (15 atoms, 648 k-points, 324-point k-mesh for the optics, 162 bands, k·p interpolation between the k-points, spin-polarised): 97 s on 16 vCPUs (Intel Xeon)."]}}